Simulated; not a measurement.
{"formula": "SbO(PO4)", "space_group": "C2/c", "property": "effective masses", "method": {"name": "r²SCAN without spin–orbit coupling or phonons, as the bare bands' conductivity masses, averaged over each edge's carriers at 300 K", "program": "The DFT code and BoltzTraP2 26.3.1"}, "notes": ["A carrier's mass is the harmonic mean over directions.", "The distance to the next band is the least at one k-point, among the states within 0.1 eV of the edge.", "The remaining notes are on the crystal's structure and ground state.", "The gap in r²SCAN is typically 20 to 30% too narrow, by our tests."], "caution": "Some of these results are doubtful; see the notes after them.", "values": {"electron_mass_mₑ": 0.65, "electron_masses_by_direction_mₑ": {"at 11° from c": 0.54, "at 11° from the normal to the bc plane": 0.69, "along b": 0.74}, "electron_density_of_states_mass_mₑ": 0.64, "effective_density_of_conduction_states_at_300_K_per_cm3": 1.3e+19, "conduction_bottom_at": "Γ", "distance_to_the_next_conduction_band_eV": 2.45, "hole_mass_mₑ": 4.7, "hole_masses_by_direction_mₑ": {"at 31° from c": 3.3, "at 31° from the normal to the bc plane": 4.0, "along b": 12}, "hole_density_of_states_mass_mₑ": 5.6, "effective_density_of_valence_states_at_300_K_per_cm3": 3.3e+20, "valence_top_at": "Γ", "distance_to_the_next_valence_band_eV": 0.06}, "structure": {"cell": {"a": 6.793, "b": 8.09, "c": 7.059, "beta": 115.98}, "sites": [["Sb", "4a", 0, 0, 0], ["P", "4e", 0, 0.3322, 0.25], ["O", "4e", 0, 0.9097, 0.25], ["O", "8f", 0.0904, 0.2233, 0.1272], ["O", "8f", 0.1837, 0.4424, 0.4034]], "relaxed_in": "r²SCAN", "starting_structure": "a measured one from the Crystallography Open Database"}, "ground_state": {"method": "r²SCAN", "program": "dft", "energy_above_hull_meV_per_atom": 0, "magnetic_order": "none"}, "notes_on_the_results": {"notes": ["The remaining notes are on the crystal's structure and ground state.", "Learned potentials relaxed some other structures of this formula and put them higher, and DFT didn't calculate them, so one may still be lower."], "on_the_method": {"known_error": "We have no test on bands as narrow as its holes', whose masses depend strongly on the functional, and whose real carriers often hop as small polarons, while in our tests the electrons' masses of 12 semiconductors were 8% off HSE06's."}}, "run_times": {"this_property": ["r²SCAN single point with band energies, 5 runs (14 atoms, 63 k-points): from 4 s (bands at 89 k-points) to 20 s (bands at 320 k-points) on 16 vCPUs (AMD EPYC), summing to 47 s.", "BoltzTraP2, band interpolation and Boltzmann transport (14 atoms, 5 bands, 517 irreducible k-points): 6 s on 4 vCPUs (Intel Xeon).", "Together these used 13 vCPU-minutes."]}}